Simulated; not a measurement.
{"formula": "YVRh2Sb2", "space_group": "Pmn2_1", "property": "magnetic ground state among collinear orders", "method": {"name": "r²SCAN", "program": "dft", "known_error": "On insulators without a U in our tests, it told rightly whether a magnet has a net moment or is an antiferromagnet in 124 of 135, missed measured ordered moments by 0.4 μB on average, and gave an order to 9 of 22 that really have none. Its competing phases and elements may have used any of our builds. Put on one zero, their energies agreed within 0.13 meV per atom in nine of ten, but about one magnetic run in fifty ended in another state."}, "notes": ["The values leave out spin–orbit coupling."], "caution": "Some of these results are doubtful; see the notes after them.", "values": {"magnetic_order": "none", "kind_of_order_is_decided_in_this_method": true, "net_moment_μB_per_formula_unit": 0.0}, "structure": {"cell": {"a": 4.444, "b": 8.84, "c": 6.272}, "sites": [["Y", "2a", 0, 0.1236, 0], ["V", "2a", 0, 0.6173, 0.0228], ["Rh", "2a", 0, 0.3943, 0.2793], ["Rh", "2a", 0, 0.8377, 0.2289], ["Sb", "2a", 0, 0.1336, 0.4953], ["Sb", "2a", 0, 0.6213, 0.5372]], "relaxed_in": "r²SCAN", "starting_structure": "a calculated one from the Open Quantum Materials Database"}, "ground_state": {"method": "r²SCAN", "program": "dft", "energy_above_hull_meV_per_atom": 0}, "notes_on_the_results": {"notes": ["No moments survive from a start with parallel spins.", "In r²SCAN, a gap as narrow as this crystal's is often half the real one, or less."]}}